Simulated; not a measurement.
{"title": "HCl breaking the last Si–Ge back bond of (*Ge)Si(OH)₃, on Ge(111), with one H on each top Ge atom", "sort": "cleavage of the last back bond", "process": "chemical etching, by neutral molecules or atoms in a vacuum, with no ions, light or solvent", "equation": "(*Ge)Si(OH)₃ + HCl(g) → *GeH + SiCl(OH)₃(g)", "notation": "A star marks an atom that is bound to the rest of the solid, a dot a dangling bond, and (g) one molecule or atom in the gas.", "surface": "Ge(111), with one H on each top Ge atom. In place of one H, a further Si atom with OH, OH and OH was bound to the surface.", "molecules": ["HCl, hydrogen chloride"], "series": [{"series": "A molecule breaks one of a surface atom's bonds (the proton's relay: none; the surface: Ge(111), with one H on each top Ge atom; the site: 1; the bond: to *Ge (a back bond); the atom's end groups: (OH)₃; the atom's bonds to the solid: 1; the added atom: Si)", "what_changes": "the etchant", "here": "HCl"}, {"series": "A molecule breaks one of a surface atom's bonds (the etchant: HCl; the proton's relay: none; the surface: Ge(111), with one H on each top Ge atom; the site: 1; the bond: to *Ge (a back bond); the atom's bonds to the solid: 1; the added atom: Si)", "what_changes": "the atom's end groups", "here": "(OH)₃"}], "method": {"slab": "The slab was cut from the bulk crystal, with 3 bilayers and an H-capped back. The lowest bilayer and its H are held. For this record DFT relaxed all but the 27 held atoms of the slab's 78 (Ge₅₄SiH₂₀O₃), in a periodic cell of 12.00 by 12.00 Å at 120° (1.25 nm²) that is 27.5 Å high. The cell's sides and the held atoms' places were set beforehand, with our DFT code, another plane-wave PAW code.", "dft": "Plane-wave PAW DFT in VASP 6.6.1, with a cutoff of 500 eV, a 2×2 mesh of k-points shifted from Γ by 0.5 and 0.5 of a step, Gaussian smearing of 0.01 eV and a dipole correction. Each gas is one molecule in a box, at the same cutoff. The PAW datasets are VASP's Cl_h, Ge_GW, Ge_d, H_GW, O_GW_new and Si, whose projectors are applied in real space on slabs. Of an element's two, the one with the d shell as valence is for its atoms in the bonds that the search named, those that leave, those bound to N, O or F before the step, and a gas's. Structures were converged on r²SCAN+rVV10's own forces, to 0.045 eV/Å unless a doubt says otherwise, by our optimiser, in which a learned potential only chooses the next point. Each energy is then a single point from a fresh start, with its total moment held at a whole number. Where a closed shell on a slab had orbitals that polarise easily, or a narrow gap, a start with opposed moments was tried too, and a triplet if that won, if the gap was narrow or, in r²SCAN+rVV10, if one atom had filled and empty levels close together. A molecule with a small gap was tried at other total moments. Other methods began from r²SCAN+rVV10's moments, and on a slab kept an open shell's total. The lowest state is given, and that search can miss a lower one. The values in HSE06-D3(BJ), rev-vdW-DF2 and RPBE are such single points on r²SCAN+rVV10's structures, and not those methods' own minima or saddles. RPBE has no dispersion term, so can put a state that dispersion binds, as it does a large adsorbed molecule, far too high. Short launches in RPBE start each run, seed its spins, and print the charges of r²SCAN+rVV10's orbitals, which they then hold still. Their energies and forces, of which VASP can warn, aren't used. HSE06's exact exchange is on VASP's coarser grid (PRECFOCK = Fast), which by an estimate puts about 1% of such cases off by 0.02 to 0.05 eV, or over 10% of a small value.", "search": "Paths were searched with the potential PET-MAD (PET-MAD-S 1.6, learned from r²SCAN without spin), with D3(BJ) added. From 1 choice of reacting atoms it relaxed 144 poses with the bonds half made, tried to climb from 17 of them to saddles, and drove the bonds from 10 other starts, and found 24 paths, repeats included. 3 of the lowest paths were then tried in DFT. The record gives one that runs downhill from the gas if there is one, and otherwise the lowest, preferring those without side reactions. Each saddle has a negative curvature in DFT, and was followed down on both sides. A lower path, or another reaction altogether, may exist. Any barrier between the gas and the path's start wasn't searched for in DFT. Beside those counts, a second search from 40 new starts, with another learned potential, offered DFT one further path. The path that is given came from it. The lowest product was also sought by a second search, from new starts.", "clusters": "A value “on a cluster” is the slab's in HSE06-D3(BJ), plus the named method's less HSE06-D3(BJ)'s on H13ClGe4O3Si, which is cut from each structure around the reacting atoms, with H on its 9 cut bonds. A gas is its own cluster. Those runs are PySCF's, all-electron and scalar-relativistic (X2C), with density fitting and no counterpoise correction. The functionals are in x2c-TZVPPall with added diffuse functions, and the VV10 and rVV10 terms are evaluated on densities that were converged without them. Whatever the cluster leaves out, such as most of a molecule's binding by dispersion, stays the hybrid's. As a test of the cut, the change from r²SCAN+rVV10 to HSE06-D3(BJ) in the barrier differs by 0.00 eV between cluster and slab, or 0% of that value. In six steps of deposition, ωB97M-V's values on a cluster lay a mean 0.07 eV (6%) from its values on the whole slab in our DFT code, mostly binding more, and 0.19 eV (25%) for one adsorption.", "zero_point_terms": "They are harmonic, from the vibrations of 13 atoms at and around the reacting bonds, with all the others held. DFT's are from central differences of 0.03 Å, which soften the turning of an X–H, so that a free H₂'s or HF's reads up to about 200i cm⁻¹. "}, "known_errors": ["Where 17 saddles from the same search were set against experiments, mostly for small molecules on silicon and metals, r²SCAN+rVV10's energy from the gas was off by 0.38 eV on average (70% of their mean size), and too low in 16. Against seven measured activation energies of eliminations from silanes, halodisilanes and germanes in the gas, r²SCAN+rVV10 with zero-point terms was off by 0.18 eV on average (8%), and missed our mark on the changes between like reactions (0.28 eV off, or about 100% of their mean size). On those molecules ωB97M-V (7%) and CCSD(T) (5%) met our marks. The highest step of one atom's removal didn't predict the measured activation energies of eight whole etches of Si and SiO₂, and missed our mark. Three of those, all by halogens or their atoms, had a stage for which no path to a stable product was found, and the other five were off by 0.8 eV on average (about 80%). These checks, and any counts of repeated searches, are from calculations in our DFT code, another code. The quickest 26 of 28 steps that were searched afresh in both codes had the same sort of outcome, though in one a search found only a part of the path. Their r²SCAN+rVV10 barriers and other energies differed by a mean 0.018 eV (under 2%), and by at most 0.05 eV but for two reaction energies (0.13 and 0.28 eV), whose searches probably found different products. The other 2 weren't compared.", "In a random 44 steps with a whole barrier, a harder search from another seed moved that by a mean 0.04 eV (3%), and lowered no highest saddle by over 0.05 eV, but in two it found only a barrier 0.3 or 0.5 eV (5 or 48%) higher. Of eight with a partial or stray path, it lowered one by 1.05 eV (75% of those barriers' mean). Of 11 with no barrier, it gave a saddle in one. ", "Energies are electronic ones, extrapolated to no smearing, with no zero-point, thermal or entropy terms and no spin–orbit coupling. They hold for this slab and coverage, and the slab's size wasn't varied for this case."], "reacting_bonds": {"mechanism_searched": "The reacting Si atom gains Cl, and the Ge atom from which it parts gains H.", "site_and_mechanism": "directly", "bonds_to_form": ["Si72–Cl79", "Ge46–H80"], "bonds_to_break": ["Cl79–H80", "Si72–Ge46"]}, "outcome": "One saddle was found on the path.", "values": [{"quantity": "barrier", "definition": "The energy of the saddle less that of the adsorbed complex. The path itself starts 0.20 eV above the latter, and no barrier between those two was calculated.", "eV": {"r²SCAN+rVV10": 1.13, "HSE06-D3(BJ)": 1.28, "rev-vdW-DF2": 1.1, "RPBE": 1.37, "ωB97M-V on a cluster": 1.43}, "agreement": "The slab's 3 methods with dispersion span 0.18 eV, or 16% of r²SCAN+rVV10's value.", "zero_point_term_to_add_eV": {"r²SCAN+rVV10": -0.04}}, {"quantity": "saddle's energy from the gas", "definition": "The energy of the saddle less that of the reactants apart. It's negative where the saddle lies below the gas's level.", "eV": {"r²SCAN+rVV10": 0.75, "HSE06-D3(BJ)": 0.89, "rev-vdW-DF2": 0.74, "RPBE": 1.31, "ωB97M-V on a cluster": 1.09}, "agreement": "The slab's 3 methods with dispersion agree on the sign, and span 0.15 eV, or 20% of r²SCAN+rVV10's value. RPBE, without dispersion, has the same sign as r²SCAN+rVV10.", "zero_point_term_to_add_eV": {"r²SCAN+rVV10": 0.02}}, {"quantity": "reverse barrier", "definition": "The energy of the saddle less that of the path's end.", "eV": {"r²SCAN+rVV10": 1.65, "HSE06-D3(BJ)": 1.7, "rev-vdW-DF2": 1.51, "RPBE": 2.0, "ωB97M-V on a cluster": 1.98}, "agreement": "The slab's 3 methods with dispersion span 0.19 eV, or 12% of r²SCAN+rVV10's value.", "zero_point_term_to_add_eV": {"r²SCAN+rVV10": -0.03}}, {"quantity": "adsorption energy", "definition": "The energy of the adsorbed complex less that of the reactants apart. It's negative where the gas binds, before it reacts. Only places near the reacting sites were searched.", "eV": {"r²SCAN+rVV10": -0.39, "HSE06-D3(BJ)": -0.39, "rev-vdW-DF2": -0.36, "RPBE": -0.06, "ωB97M-V on a cluster": -0.35}, "agreement": "The slab's 3 methods with dispersion agree on the sign, and span 0.03 eV, or 8% of r²SCAN+rVV10's value. RPBE, without dispersion, has the same sign as r²SCAN+rVV10.", "zero_point_term_to_add_eV": {"r²SCAN+rVV10": 0.07}}, {"quantity": "reaction energy", "definition": "The energy of the products apart less that of the reactants apart. It's negative where the step releases energy. The surface after was relaxed from this path's end, and may not be in its lowest form.", "eV": {"r²SCAN+rVV10": -0.62, "HSE06-D3(BJ)": -0.44, "rev-vdW-DF2": -0.49, "RPBE": -0.87, "ωB97M-V on a cluster": -0.56}, "agreement": "The slab's 3 methods with dispersion agree on the sign, and span 0.18 eV, or 29% of r²SCAN+rVV10's value. RPBE, without dispersion, has the same sign as r²SCAN+rVV10.", "zero_point_term_to_add_eV": {"r²SCAN+rVV10": 0.03}}, {"quantity": "reaction energy before anything leaves", "definition": "The energy of the path's end less that of the reactants apart.", "eV": {"r²SCAN+rVV10": -0.91, "HSE06-D3(BJ)": -0.81, "rev-vdW-DF2": -0.77, "RPBE": -0.69, "ωB97M-V on a cluster": -0.9}, "agreement": "The slab's 3 methods with dispersion agree on the sign, and span 0.14 eV, or 15% of r²SCAN+rVV10's value. RPBE, without dispersion, has the same sign as r²SCAN+rVV10.", "zero_point_term_to_add_eV": {"r²SCAN+rVV10": 0.05}}, {"quantity": "desorption energy of what leaves", "definition": "The energy of the products apart less that of the path's end. It includes the surface's relaxation afterwards, and no barrier to it was searched for.", "eV": {"r²SCAN+rVV10": 0.28, "HSE06-D3(BJ)": 0.37, "rev-vdW-DF2": 0.28, "RPBE": -0.18, "ωB97M-V on a cluster": 0.34}, "agreement": "The slab's 3 methods with dispersion agree on the sign, and span 0.09 eV, or 32% of r²SCAN+rVV10's value. RPBE, without dispersion, has the opposite sign to r²SCAN+rVV10.", "zero_point_term_to_add_eV": {"r²SCAN+rVV10": -0.02}}], "rate_constants": {"about": "log₁₀ of rates in s⁻¹ over one saddle at one site, by harmonic transition-state theory. Each takes its method's energies, and r²SCAN+rVV10's quantum vibrations of the atoms that the zero-point terms cover, with those under 50 cm⁻¹ raised to that. The spread is that of the methods with dispersion. It isn't the whole error, since tunnelling, other paths, anharmonic motion and the other atoms' entropy are left out. None is given where a barrier is too low for the theory, or from a molecule that the method binds by under 3kT. They haven't been checked against measurements, and aren't rates of growth or etching.", "tables": [{"of": "From the gas over the saddle. It's for a free site and an ideal gas at 1 Torr, and holds while adsorbed molecules mostly desorb again. None is given where they would mostly fill the site.", "rates": [{"celsius": 25, "log10_per_second": {"r²SCAN+rVV10": -11.0, "HSE06-D3(BJ)": -13.4, "rev-vdW-DF2": -10.8, "RPBE": -20.5, "ωB97M-V on a cluster": -16.7}, "spread_in_decades": 5.9}, {"celsius": 250, "log10_per_second": {"r²SCAN+rVV10": -5.6, "HSE06-D3(BJ)": -7.0, "rev-vdW-DF2": -5.6, "RPBE": -11.1, "ωB97M-V on a cluster": -8.9}, "spread_in_decades": 3.3}, {"celsius": 600, "log10_per_second": {"r²SCAN+rVV10": -2.7, "HSE06-D3(BJ)": -3.5, "rev-vdW-DF2": -2.7, "RPBE": -6.0, "ωB97M-V on a cluster": -4.7}, "spread_in_decades": 2.0}]}, {"of": "From the adsorbed complex over the saddle. The molecule can desorb instead, so this doesn't rank gases by how readily they react.", "rates": [{"celsius": 25, "log10_per_second": {"r²SCAN+rVV10": -6.5, "HSE06-D3(BJ)": -9.0, "rev-vdW-DF2": -6.0, "RPBE": null, "ωB97M-V on a cluster": -11.6}, "spread_in_decades": 5.6}, {"celsius": 250, "log10_per_second": {"r²SCAN+rVV10": 1.3, "HSE06-D3(BJ)": -0.1, "rev-vdW-DF2": 1.6, "RPBE": null, "ωB97M-V on a cluster": -1.6}, "spread_in_decades": 3.2}, {"celsius": 600, "log10_per_second": {"r²SCAN+rVV10": 5.4, "HSE06-D3(BJ)": 4.6, "rev-vdW-DF2": 5.6, "RPBE": null, "ωB97M-V on a cluster": 3.7}, "spread_in_decades": 1.9}]}, {"of": "Backwards from the path's end over the saddle. The molecule can desorb instead, so this doesn't rank gases by how readily they react.", "rates": [{"celsius": 25, "log10_per_second": {"r²SCAN+rVV10": -15.8, "HSE06-D3(BJ)": -16.6, "rev-vdW-DF2": -13.3, "RPBE": null, "ωB97M-V on a cluster": -21.4}, "spread_in_decades": 8.1}, {"celsius": 250, "log10_per_second": {"r²SCAN+rVV10": -4.1, "HSE06-D3(BJ)": -4.6, "rev-vdW-DF2": -2.7, "RPBE": null, "ωB97M-V on a cluster": -7.3}, "spread_in_decades": 4.6}, {"celsius": 600, "log10_per_second": {"r²SCAN+rVV10": 2.1, "HSE06-D3(BJ)": 1.8, "rev-vdW-DF2": 2.9, "RPBE": null, "ωB97M-V on a cluster": 0.2}, "spread_in_decades": 2.7}]}]}, "notes": ["A separate search over sites and conformers found no product of this equation alone that lies more than 0.05 eV below this path's."], "states": {"about": "All of these are r²SCAN+rVV10's, unless a key names another method. An atom's number is its place in the cell, and a bonded neighbour is any atom within about 1.3 times the sum of the covalent radii, which at a saddle can be a mere contact. Energies count from the surface before the step, with any arriving gas far away. An imaginary wavenumber is from DFT's curvature along a direction that the optimiser's model gave, so its size is roughly a lower limit. Stiff vibrations are the harmonic ones above 1300 cm⁻¹, of the atoms around the reacting bonds alone. A slab's gap and edges are those of the whole thin slab at its k-points, surface states and underside included, so they aren't the material's own. Those points omit Γ, so they can overstate even the slab's gap, and serve only to compare states. Where a molecule has no bound empty level, its LUMO is a state of its box. The dipole is the whole cell's, and is positive where its positive end is on top. Bader's charges are left out where their basins were doubtful, and on a slab with covalent bonds between like atoms, where their signs can mislead. Hirshfeld's are on another scale, and are usually several times smaller. ", "in_order": [{"state": "the surface before the step", "is": "a minimum", "lengths_Å": {"Si72–Ge46": 2.37}, "stiff_vibrations_per_cm": [3754, 3813, 3823], "bonded_neighbours_Å": {"Ge46": "Si72 2.37, Ge40 2.44, Ge39 2.44, Ge37 2.44", "Si72": "O73 1.63, O75 1.63, O77 1.64, Ge46 2.37"}, "hirshfeld_charges_e": {"Ge46": -0.01, "Si72": 0.43}, "gap_eV": {"r²SCAN+rVV10": 1.49, "HSE06-D3(BJ)": 1.82}, "band_edges_from_the_vacuum_eV": {"r²SCAN+rVV10": {"highest_filled": -4.57, "lowest_empty": -3.09}, "HSE06-D3(BJ)": {"highest_filled": -4.78, "lowest_empty": -2.96}}, "dipole_e_Å": 0.08}, {"state": "the arriving gas", "is": "a molecule of HCl", "lengths_Å": {"Cl79–H80": 1.28}, "stiff_vibrations_per_cm": [2979], "bonded_neighbours_Å": {"Cl79": "H80 1.28", "H80": "Cl79 1.28"}, "hirshfeld_charges_e": {"Cl79": -0.11, "H80": 0.11}, "homo_lumo_gap_eV": {"r²SCAN+rVV10": 7.79, "HSE06-D3(BJ)": 8.3}}, {"state": "the adsorbed complex", "is": "a minimum off the path, the lowest that was found with the gas whole, which may lie at another site", "energy_eV": -0.39, "lengths_Å": {"Cl79–H80": 1.31, "H80–O77": 1.78, "Cl79–H76": 2.47}, "stiff_vibrations_per_cm": [2514, 3718, 3728, 3807], "bonded_neighbours_Å": {"H76": "O75 0.97", "O77": "H78 0.97, Si72 1.66", "Cl79": "H80 1.31", "H80": "Cl79 1.31"}, "hirshfeld_charges_e": {"H76": 0.13, "O77": -0.26, "Cl79": -0.1, "H80": 0.08}, "gap_eV": {"r²SCAN+rVV10": 1.49, "HSE06-D3(BJ)": 1.82}, "dipole_e_Å": -0.01}, {"state": "the path's start", "is": "a minimum", "energy_eV": -0.19, "lengths_Å": {"Si72–Cl79": 4.05, "Ge46–H80": 5.37, "Cl79–H80": 1.28, "Si72–Ge46": 2.38}}, {"state": "the saddle", "is": "a saddle", "energy_eV": 0.75, "lengths_Å": {"Si72–Cl79": 2.9, "Ge46–H80": 1.85, "Cl79–H80": 1.78, "Si72–Ge46": 2.68}, "angles_deg": {"H80–Cl79–Si72": 35, "Ge46–Si72–Cl79": 79, "Cl79–H80–Ge46": 156, "Si72–Ge46–H80": 41}, "imaginary_wavenumber_per_cm": 643, "stiff_vibrations_per_cm": [3651, 3717, 3726], "bonded_neighbours_Å": {"Ge46": "H80 1.85, Ge39 2.45, Ge37 2.46, Ge40 2.46, Si72 2.68", "Si72": "O75 1.62, O73 1.62, O77 1.62, H80 1.78, Ge46 2.68", "Cl79": "none", "H80": "Si72 1.78, Ge46 1.85"}, "hirshfeld_charges_e": {"Ge46": 0.05, "Si72": 0.47, "Cl79": -0.2, "H80": -0.02}, "gap_eV": {"r²SCAN+rVV10": 1.49, "HSE06-D3(BJ)": 1.83}, "dipole_e_Å": -0.29}, {"state": "the path's end", "is": "a minimum", "energy_eV": -0.91, "lengths_Å": {"Si72–Cl79": 2.06, "Ge46–H80": 1.54, "Cl79–H80": 2.95, "Si72–Ge46": 4.31}, "stiff_vibrations_per_cm": [2077, 3758, 3814, 3855], "bonded_neighbours_Å": {"Ge46": "H80 1.54, Ge40 2.43, Ge39 2.44, Ge37 2.44", "Si72": "O73 1.62, O75 1.62, O77 1.62, Cl79 2.06", "Cl79": "Si72 2.06", "H80": "Ge46 1.54"}, "hirshfeld_charges_e": {"Ge46": 0.05, "Si72": 0.51, "Cl79": -0.13, "H80": -0.07}, "gap_eV": {"r²SCAN+rVV10": 1.48, "HSE06-D3(BJ)": 1.82}, "dipole_e_Å": -0.08}, {"state": "the surface after the step", "is": "a minimum", "lengths_Å": {"Ge46–H80": 1.54}, "stiff_vibrations_per_cm": [2037], "bonded_neighbours_Å": {"Ge46": "H80 1.54, Ge40 2.44, Ge39 2.44, Ge37 2.44", "H80": "Ge46 1.54"}, "hirshfeld_charges_e": {"Ge46": 0.05, "H80": -0.06}, "gap_eV": {"r²SCAN+rVV10": 1.49, "HSE06-D3(BJ)": 1.82}, "band_edges_from_the_vacuum_eV": {"r²SCAN+rVV10": {"highest_filled": -4.69, "lowest_empty": -3.2}, "HSE06-D3(BJ)": {"highest_filled": -4.87, "lowest_empty": -3.05}}, "dipole_e_Å": 0.0}, {"state": "the leaving gas", "is": "a molecule of SiH₃O₃Cl", "lengths_Å": {"Si72–Cl79": 2.06}, "stiff_vibrations_per_cm": [3854, 3857, 3860], "bonded_neighbours_Å": {"Si72": "O73 1.62, O77 1.62, O75 1.62, Cl79 2.06", "Cl79": "Si72 2.06"}, "hirshfeld_charges_e": {"Si72": 0.51, "Cl79": -0.15}, "homo_lumo_gap_eV": {"r²SCAN+rVV10": 7.38, "HSE06-D3(BJ)": 7.9}}]}, "structures": {"about": "Positions in Å of the reacting groups and the atoms that hold them, with the vacuum along +z. The minima and saddles are r²SCAN+rVV10's. The slab is periodic in its plane, so two bonded atoms may be printed a cell apart.", "the path's start": "Ge37 2.02 8.08 14.08; Ge39 4.02 4.64 14.05; Ge40 5.99 8.08 14.05; Ge46 4.01 6.93 14.90; Si72 4.06 6.85 17.28; O73 5.40 6.04 17.77; H74 6.27 6.42 17.58; O75 3.94 8.36 17.89; H76 4.76 8.79 18.15; O77 2.75 6.06 17.81; H78 2.59 5.17 17.48; Cl79 7.27 8.84 18.75; H80 7.79 9.46 17.75", "the saddle": "Ge37 1.98 8.09 14.12; Ge39 4.02 4.59 14.09; Ge40 6.03 8.09 14.11; Ge46 4.01 6.92 14.87; Si72 3.33 6.58 17.44; O73 4.23 5.50 18.25; H74 5.10 5.84 18.50; O75 2.80 7.96 18.07; H76 3.52 8.57 18.29; O77 1.98 5.79 17.01; H78 2.04 4.82 17.02; Cl79 5.84 8.01 17.70; H80 4.70 7.30 16.55", "the path's end": "Ge37 1.99 8.08 14.06; Ge39 4.01 4.62 14.09; Ge40 6.01 8.08 14.03; Ge46 4.01 6.94 14.81; Si72 2.83 6.34 18.91; O73 2.18 6.02 20.36; H74 2.69 6.25 21.14; O75 2.85 7.94 18.68; H76 3.16 8.26 17.83; O77 1.94 5.65 17.75; H78 2.00 4.70 17.60; Cl79 4.74 5.57 18.85; H80 4.08 6.99 16.35"}, "run_times": ["relaxations with the learned potential PET-MAD and D3(BJ) (78 atoms): 121 s on 8 vCPUs (AMD EPYC).", "search for the step's paths with the learned potential PET-MAD and D3(BJ) (80 atoms): 1,984 s on 16 vCPUs (AMD EPYC).", "starts for a second search with the learned potential PET-MAD and D3(BJ) (80 atoms): 322 s on 8 vCPUs (AMD EPYC).", "searches for saddles and their ends with a learned potential, and not DFT (80 atoms): 44 s on one shared H100.", "single points on a second search's paths with the learned potential PET-MAD and D3(BJ) (80 atoms): 77 s on 4 vCPUs (AMD EPYC).", "search for the lowest product with the learned potential PET-MAD and D3(BJ) (80 atoms): 159 s on 16 vCPUs (AMD EPYC).", "first guesses at the step's saddles with the learned potential PET-MAD and D3(BJ) (80 atoms): 309 s on 16 vCPUs (AMD EPYC).", "relaxations with a learned potential, and not DFT (72 atoms): 13 s on one shared H100.", "checks of the proposed structures with the learned potential PET-MAD and D3(BJ) (80 atoms): 68 s on 8 vCPUs (Intel Xeon).", "single points of a molecule or a capped cluster in HSE06-D3(BJ), ωB97M-V, r²SCAN+rVV10, in a triple-zeta basis, in PySCF, 4 runs (20 to 22 atoms): 153 to 174 s each on 16 vCPUs (AMD EPYC).", "single points of a molecule or a capped cluster in HSE06-D3(BJ), ωB97M-V, r²SCAN+rVV10, in a triple-zeta basis, in PySCF, 3 runs (2 to 14 atoms): 6 to 84 s each on 8 vCPUs (AMD EPYC)."]}